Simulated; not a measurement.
{"formula": "LaV2O6(IO3)", "space_group": "Pbcm", "property": "point defect", "of": {"defect": "N on O's site", "site": ["O", "4d", 0.4619, 0.7768, 0.25]}, "method": {"name": "r²SCAN supercell at one k-point, searched from several starting structures in PBEsol, relaxed in VASP, given its energies by single points in our DFT code, corrected for its size, and set against HSE06's band edges", "program": "VASP 6.6.1 for the supercells' structures, with our DFT code for their energies, our DFT code for the band edges and the permittivity, and pydefect 0.10.1 for the correction", "known_error": "Twenty-four acceptors' levels were 0.26 eV from measured ones on average, and mostly too deep; formation energies were 0.5 eV off for Schottky and Frenkel pairs, nearly all in halides, and a like calculation of neutral oxygen vacancies was 0.8 eV off. All those tests but the oxygen vacancies' had VASP's energies for the supercells, and not our DFT code's. The cells weren't relaxed again in our DFT code, which would usually change the energies only slightly. A capture's relaxation and emission peak are more sensitive to that."}, "notes": ["The remaining notes are on the crystal's structure and ground state.", "In our tests on thirteen oxides of pentavalent V, the gap in r²SCAN was from 13% narrower than the measured one to 30% wider, and more often wider."], "values": {"host_band_gap_eV": 3.95, "stable_charges": [3, 2, 1, -1], "further_charges_may_be_stable": true, "transition_levels": [{"charges": "+3/+2", "above_valence_band_eV": null, "below_conduction_band_eV": null}, {"charges": "+2/+1", "above_valence_band_eV": null, "below_conduction_band_eV": null}, {"charges": "+1/-1", "above_valence_band_eV": 1.79, "below_conduction_band_eV": 2.17}], "formation_energy_with_fermi_level_at_valence_band_top_eV": {"+3": null, "+2": null, "+1": null, "0": 5.82, "-1": 7.5}, "formation_energy_with_fermi_level_in_mid_gap_eV": 5.52, "growth_for_these_energies": {"chemical_potentials_from_elements_at_0_K_eV": {"N": -1.03, "O": 0.0}, "in_equilibrium_with": ["N₂ gas at 1000 K and 1 bar", "solid LaVO₄ from the Materials Project", "solid V₂O₅ from our own calculations"]}, "unpaired_electrons": {"+3": null, "+2": null, "+1": null, "-1": 0}, "capture_of_a_carrier": {"charge_before": 0, "captures": "electron", "zero_phonon_line_eV": 2.28, "relaxation_energy_eV": 0.96, "mean_phonon_energy_meV": 66, "huang_rhys_factor": 14.5, "classical_barrier_to_nonradiative_capture_eV": 0.45, "emission_peak_if_radiative_eV": 1.32, "emission_width_at_300_K_eV": 0.64}}, "structure": {"cell": {"a": 7.105, "b": 14.63, "c": 7.285}, "sites": [["La", "4d", 0.1521, 0.0485, 0.25], ["V", "4c", 0.4726, 0.25, 0], ["V", "4d", 0.1789, 0.7711, 0.25], ["I", "4d", 0.2961, 0.4421, 0.25], ["O", "4c", 0.7442, 0.25, 0], ["O", "4d", 0.0095, 0.6951, 0.25], ["O", "4d", 0.0833, 0.8735, 0.25], ["O", "4d", 0.4619, 0.7768, 0.25], ["O", "4d", 0.4773, 0.9953, 0.25], ["O", "8e", 0.1761, 0.5082, 0.0718], ["O", "8e", 0.3404, 0.1591, 0.0416]], "relaxed_in": "r²SCAN", "starting_structure": "a measured one from the Crystallography Open Database"}, "ground_state": {"method": "r²SCAN", "program": "our DFT code", "energy_above_hull_meV_per_atom": 0, "magnetic_order": "none"}, "notes_on_the_results": {"notes": ["Charges from +3 to −1 were calculated, in a supercell of 104 atoms whose images lie 10.2 Å apart. There, at one mean-value k-point, away from Γ, VASP relaxed 18 defect structures with PBEsol, and then, with r²SCAN, the best at each charge that the defect held. A relaxation stops, often at its first step in the second functional, once it is predicted to gain under 4 meV more in the first or 8 meV in the second, and that gain is counted. One that runs out of steps may have up to 50 meV left. The size correction (after Kumagai and Oba) uses a static permittivity of 12 to 22 by axis. Of three sites it is on the one that is lowest at a charge of −1, by 0.61 and 0.75 eV in PBEsol. Its other charges were started only there, and on another site its levels may differ. Of the seven sites that O has, only three were calculated.", "Aligned by the mean electrostatic potential, HSE06's valence-band top lies 0.61 eV below r²SCAN's, and its conduction-band bottom 0.55 eV above r²SCAN's, whose gap is 2.80 eV with the supercell's settings. These values leave out spin–orbit coupling, which hardly changes the ground state's gap. Unless it is said below, a deep level stays put while those edges move, so its depth changes by that edge's shift.", "The formation energies and levels are from single points in our DFT code with r²SCAN, at the same k-point, on the structures that VASP relaxed: the perfect cell's and the defect's at charges of +3, +2, +1, 0 and −1, and also as the trapped hole distorts it. The elements' energies are our DFT code's too, as the chemical potentials are. The structures, the spins, the orbitals that decide which states count and the relaxation that follows a capture are VASP's. So are r²SCAN's own gap and band edges above, and the energy by which the perfect crystal traps a carrier, which therefore compares only roughly with the energies here.", "The level (+1/−1) takes more than one electron at once (negative U), and there the charge 0 lies 0.11 eV higher.", "At a charge of −1, it has 3 V at 1.84 to 2.02 Å, where O had 3 V at 1.92 to 2.01 Å. At a charge of +1, it has 1 O at 1.43 Å and 3 V at 2.04 to 2.19 Å, where O had 3 V at 1.92 to 2.01 Å, and lies 0.4 Å off the site, and one O atom has moved 1.3 Å towards the defect's site. At a charge of +2, with one unpaired electron and 58% of the atoms' spin on one N and one O, it has 1 O at 1.30 Å and 2 V at 2.08 Å, where O had 3 V at 1.92 to 2.01 Å (of which 1 V is now 2.38 Å away), and lies 0.5 Å off the site, and one O atom has moved 1.4 Å towards the defect's site. At a charge of +3, it has 1 O at 1.22 Å and 2 V at 2.06 Å, where O had 3 V at 1.92 to 2.01 Å (of which 1 V is now 2.51 Å away), and lies 0.4 Å off the site, and one O atom has moved 1.6 Å towards the defect's site.", "By these energies the crystal can't form from I₂ and O₂ at 1000 K and 1 bar (−1.06 eV for I and −1.10 eV for O), so the growth that needs the least of those gases is taken, whether or not it is the best.", "At a charge of 0 the defect can capture an electron from the conduction-band bottom, which frees 2.28 eV. The atoms then move, by 2.6 amu^½ Å in mass-weighted distance, and give 0.96 eV to phonons, so the emission peaks at 1.32 eV. Of that relaxation, 0.29 eV is the correction for the cell's size, mostly for the ions' polarisation beyond it. The motion and its forces are only those within the cell. By the forces that set off that motion, the phonons' mean energy is 66 meV, and so the Huang–Rhys factor is 15. That makes the band 0.59 eV wide at half its height in the cold, and 0.64 eV at 300 K. The two states' parabolas cross 0.45 eV up, which is the classical barrier to capture without light. Any error in HSE06's gap passes into these energies. This capture is at the level (0/−1), 1.68 eV above the valence-band top and 2.28 eV below the conduction-band bottom. That isn't among the levels above, since the state at a charge of 0 misses being stable by 0.11 eV where it comes nearest. In that state, with one unpaired electron and 49% of the atoms' spin on one N, it has 3 V at 1.94 to 2.07 Å, where O had 3 V at 1.92 to 2.01 Å. Stiff modes rule the phonons' mean energy, so the Huang–Rhys factor is a lower bound. The electron is taken from its band's edge, though by this method it first traps itself in this crystal, by 0.63 eV, which would lower the zero-phonon line by as much. In our tests in GaN, this method's emission peaks were 0.15 to 0.9 eV too low.", "The charge +2 came out stable by no more than this method's error, so it may not be stable at all. No charge more positive than +3 was calculated, though it may reach one, so a level may be missing, and the formation energy too high. Only the nearest neighbours are listed, so longer bonds may be left out. In such a compound of V, HSE06's gap may be too wide as well as too narrow, and the levels' depths err with it. The edges' error also passes into the formation energies of charged states, and of those with a shallow or localised carrier.", "With two or more holes, this defect may have a lower structure than the search found, since the atoms around it can then bond or move in more ways than were tried. So the values that this is likeliest to change aren't given, and the others are for the structures that were found."]}, "run_times": {"this_property": ["Our DFT code, r²SCAN single point (52 atoms, 18 k-points): 28 s on 4 vCPUs (AMD EPYC).", "Our DFT code, HSE06 single point with band energies (52 atoms, 18 k-points, bands at 1 k-point): 7.7 min on 32 vCPUs (AMD EPYC).", "Our DFT code, r²SCAN single point with band energies (52 atoms, 24 k-points, bands at 4 k-points): 16 s on 16 vCPUs (AMD EPYC).", "Our DFT code, r²SCAN DFPT Γ-point phonons, permittivity and Born charges with their ground state (52 atoms, 24 k-points, further k-points of its own for the field's response): 6.4 min on 16 vCPUs (AMD EPYC).", "pydefect, finite-size charge corrections, 29 runs: 2 to 7 s each on 4 vCPUs, summing to 94 s.", "Our DFT code, r²SCAN single point, 7 runs (104 atoms, 1 k-point): from 47 s (charged cell) to 3.3 min (spin-polarised, charged cell) on 4 vCPUs (Intel Xeon), summing to 12 min.", "Our DFT code, r²SCAN single point with band energies (52 atoms, 24 k-points, bands at 12 k-points): 3.2 min on 4 vCPUs (Intel Xeon).", "Its runs, timed or not, include those on the perfect crystal, and any on an element, but not those behind its hull of competing phases."]}}